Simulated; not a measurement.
{"formula": "Ca2ScNbO6", "space_group": "P2_1/c", "property": "Seebeck coefficient against doping and temperature", "of": {"carriers": "electrons"}, "method": {"name": "Boltzmann equation at a constant relaxation time, on r²SCAN's bands with spin–orbit coupling", "program": "The DFT code and BoltzTraP2 26.3.1", "known_error": "In our only tests with gaps over 1 eV in r²SCAN, on three oxides and TiCoSb, whose gaps reach 2.2 eV, it fell short of all 14 measured coefficients, typically by a third."}, "notes": ["BoltzTraP2 interpolated the bands from 239 k-points that symmetry leaves distinct, and misses further points near the edges by about 3 meV.", "Each mass is that of one parabolic band with as many electrons and the same conductivity or Seebeck coefficient.", "The values without an axis are for grains of all orientations side by side. In so low a symmetry the axes are the conductivity's principal ones, which are found anew at each doping and temperature.", "While one sign of carrier conducts, the coefficient depends on how the relaxation time changes with energy, and not on its length. The second set of values has scattering in proportion to the density of states, which in doped crystals missed measurements by more, nearly always falling short, and sometimes had the wrong sign.", "Doping only moves the Fermi level in the static crystal's bands, which is crude at 10²¹ per cm³. Phonon drag and polarons are left out, and whether the crystal can be so doped or so heated isn't calculated.", "The remaining notes are on the crystal's structure and ground state.", "In a wide-gap oxide of Ti, V, Nb, Ta, Mo or W, the gap in r²SCAN is typically 0 to 15% below the measured edge of absorption, by our tests."], "caution": "Some of these results are doubtful; see the notes after them.", "values": {"net_doping_per_cm3": [1e+18, 1e+19, 1e+20, 1e+21], "seebeck_coefficient_microvolt_per_K": {"300 K": [-538, -346, -199, -106], "600 K": [-716, -519, -330, -163], "900 K": [-781, -583, -386, -199]}, "seebeck_coefficient_with_scattering_by_density_of_states_microvolt_per_K": {"300 K": [-430, -236, -73, -55], "600 K": [-569, -373, -190, -93], "900 K": [-664, -466, -276, -131]}, "seebeck_coefficient_by_axis_microvolt_per_K": {"best conducting": {"300 K": [-532, -340, -194, -103], "600 K": [-717, -520, -332, -167], "900 K": [-784, -586, -390, -203]}, "second": {"300 K": [-547, -356, -208, -110], "600 K": [-719, -522, -331, -159], "900 K": [-778, -580, -383, -194]}, "third": {"300 K": [-536, -343, -193, -107], "600 K": [-713, -516, -328, -164], "900 K": [-780, -582, -386, -200]}}, "conductivity_over_relaxation_time_1e18_per_ohm_m_s": {"300 K": [0.025, 0.25, 2.3, 22], "600 K": [0.022, 0.22, 2.2, 21], "900 K": [0.02, 0.2, 2.0, 20]}, "conductivity_over_relaxation_time_by_axis_1e18_per_ohm_m_s": {"best conducting": {"300 K": [0.028, 0.27, 2.5, 24], "600 K": [0.024, 0.23, 2.3, 22], "900 K": [0.022, 0.22, 2.2, 21]}, "second": {"300 K": [0.025, 0.24, 2.4, 23], "600 K": [0.023, 0.23, 2.3, 22], "900 K": [0.021, 0.21, 2.1, 20]}, "third": {"300 K": [0.023, 0.23, 2.1, 19], "600 K": [0.02, 0.2, 1.9, 18], "900 K": [0.018, 0.18, 1.8, 17]}}, "fermi_level_above_the_conduction_band_bottom_eV": {"300 K": [-0.09, -0.02, 0.05, 0.17], "600 K": [-0.26, -0.14, -0.01, 0.14], "900 K": [-0.46, -0.29, -0.1, 0.1]}, "conductivity_mass_in_electron_masses": {"300 K": [1.1, 1.1, 1.2, 1.3], "600 K": [1.3, 1.3, 1.3, 1.4], "900 K": [1.4, 1.4, 1.4, 1.4]}, "seebeck_mass_in_electron_masses": {"300 K": [1.4, 1.5, 2.0, 3.9], "600 K": [2.8, 2.8, 3.0, 3.5], "900 K": [3.1, 3.1, 3.1, 3.2]}, "highest_power_factor_over_relaxation_time_1e10_W_per_m_K2_s": {"300 K": 25, "600 K": 55, "900 K": 77}, "doping_at_that_power_factor_per_cm3": {"300 K": 9e+20, "600 K": 1e+21, "900 K": 1e+21}, "seebeck_coefficient_at_that_power_factor_microvolt_per_K": {"300 K": -111, "600 K": -163, "900 K": -199}, "gap_of_these_bands_eV": 3.82}, "structure": {"cell": {"a": 5.485, "b": 5.658, "c": 9.581, "beta": 124.96}, "sites": [["Ca", "4e", 0.2615, 0.0516, 0.7486], ["Sc", "2a", 0, 0, 0], ["Nb", "2d", 0.5, 0, 0.5], ["O", "4e", 0.1591, 0.0339, 0.2571], ["O", "4e", 0.2576, 0.6962, 0.0495], ["O", "4e", 0.3604, 0.2104, 0.0539]], "relaxed_in": "r²SCAN", "starting_structure": "a calculated one from the Materials Project"}, "ground_state": {"method": "r²SCAN", "program": "dft", "energy_above_hull_meV_per_atom": 0, "magnetic_order": "none"}, "notes_on_the_results": {"notes": ["The bands have a gap of 3.82 eV, against a gap of 3.84 eV without spin–orbit coupling.", "Within 0.3 eV of their bottom, the conduction bands have minima at Γ (one valley), at Γ (one valley, 0.09 eV higher), at the zone-boundary point k = (0.5, 0.5, −0.5) (one valley, 0.14 eV higher) and at Γ (one valley, 0.19 eV higher). Here k is in the reciprocal axes of the conventional cell. Valleys with a barrier of under 15 meV between them count as one.", "The highest power factor is sought among the dopings of 10¹⁷ to 10²¹ per cm³ that give the coefficient the carriers' own sign, and leave the Fermi level within 0.5 eV of the gap. At 600 and 900 K it is still rising at one of those limits."]}, "run_times": {"this_property": ["r²SCAN+SOC single point with band energies, 3 runs (20 atoms, 36 k-points): from 17 s (bands at 5 k-points) to 3.0 min (bands at 222 k-points) on 16 vCPUs (Intel Xeon), summing to 4.0 min.", "BoltzTraP2, band interpolation and Boltzmann transport (20 atoms, 22 bands, 239 irreducible k-points): 5 s on 4 vCPUs (AMD EPYC).", "BoltzTraP2, band interpolation and search for valleys (20 atoms, 22 bands, 239 irreducible k-points): 2 s on 4 vCPUs (AMD EPYC).", "Together these used 64 vCPU-minutes."]}}